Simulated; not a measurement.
{"formula": "Ni2Bi3Te", "space_group": "C2/m", "property": "optical response and colour of a metal", "method": {"name": "r²SCAN", "program": "dft", "known_error": "In our tests on 21 metals, its reflectance near 633 nm missed the measured one by 4 percentage points in the median, but by 19 to 28 in copper, TiN and AuAl₂, and in an earlier test by 38 in VN."}, "notes": ["The spectrum is that of independent particles, without local fields or spin–orbit coupling. The free electrons' damping isn't calculated, but taken as 0.1 eV. The transitions between bands are smeared by 0.1 eV, and their lifetimes, which would smooth peaks and dips, are left out.", "A reflectance is a flat surface's at normal incidence, and the colour is that of its mirror reflection in daylight. They and ε are means over polarisations. The film is free-standing and has that mean ε, and the sunlight is AM1.5G. The sphere is far smaller than the wavelength, and a value for a range is a mean over photon energy.", "The lowest plasmon is taken as the first energy at which ε₁ rises through zero with an ε₂ under 2, or under 5 if that zero is sharp. The strongest peak of energy loss can lie far higher. Over 8 eV ε₁ often grazes zero, so the plasmon can be many eV wide, and another zero could have counted. Its energy hasn't been tested against measurement."], "structure": {"cell": {"a": 16.019, "b": 3.932, "c": 11.437, "beta": 126.48}, "sites": [["Ni", "4i", 0.2243, 0, 0.0565], ["Ni", "4i", 0.2458, 0, 0.5725], ["Bi", "4i", 0.1467, 0, 0.7703], ["Bi", "4i", 0.4213, 0, 0.0744], ["Bi", "4i", 0.4063, 0, 0.5614], ["Te", "4i", 0.181, 0, 0.2482]], "relaxed_in": "r²SCAN", "starting_structure": "a calculated one from the Alexandria database"}, "values": {"unscreened_plasma_energy_of_free_electrons_eV": 3.28, "least_unscreened_plasma_energy_over_polarisations_eV": 2.27, "polarisation_of_plasmon_and_onset": "in the direction in which the crystal conducts best", "lowest_plasmon_eV": 16.48, "interband_onset_eV": null, "reflectance_percent": {"450 nm": 55, "550 nm": 57, "633 nm": 58, "650 nm": 58}, "permittivity_at_633_nm": {"ε1": -1.1, "ε2": 25}, "interband_ε2": {"0.5 eV": 80, "0.75 eV": 56, "1 eV": 39, "1.25 eV": 32, "1.5 eV": 31, "2 eV": 24, "3 eV": 17, "5 eV": 7.4}, "plasmonic_quality_−ε1/ε2_at_633_nm": 0.04, "colour_CIELAB": {"L*": 80, "a*": 0, "b*": 2, "C*": 2}, "sunlight_absorbed_by_an_opaque_piece_percent": 40, "daylight_through_a_10_nm_film_percent": 20, "width_of_hyperbolic_range_eV": 0.0, "absorption_of_a_small_sphere_in_water_um2_per_um3": {"400 to 700 nm": 13, "700 to 1350 nm": 4.6}, "mean_interband_ε2_from_800_to_2500_nm": 45}, "ground_state": {"method": "r²SCAN", "program": "dft", "energy_above_hull_meV_per_atom": 79, "magnetic_order": "none"}, "notes_on_the_results": {"notes": ["The free electrons' plasma energy is 3.28 eV (4.5 along b, 2.5 at 25° from c and 2.3 at 11° from a). The plasmon is given for light polarised in the direction in which the crystal conducts best. With the transitions between bands, the lowest plasmon lies at 16.48 eV, where that polarisation's ε₁ rises through zero and ε₂, with the free electrons' part, is 0.53.", "For light polarised in the direction in which the crystal conducts best, the ε₂ of the transitions between bands is already over 1 at 0.3 eV, the lowest energy that is looked at, so no onset is given. A clear window, in which it stays under 1 just above the plasmon, is looked for only where the plasmon lies under 5 eV.", "At 633 nm, by axis, ε is −4.0 + 27i at 58° from c, −2.1 + 22i along b and 2.9 + 26i at 22° from a. Depending on the polarisation, the reflectance runs from 56 to 61%, a contrast of 5 points.", "The absorption of a small sphere of it in water has no strong, clear peak between 0.5 and 5 eV, but rises to 69 μm² per μm³ by 5 eV. The sphere's plasmon needs ε₁ near −3.5 and a small ε₂.", "From 0.3 eV, the lowest energy that is looked at, to 2.32 eV, ε₁ is negative for one polarisation and positive for another. But to count as hyperbolic it has to be larger in size than ε₂ in both, and no such range is 0.05 eV wide. Within that stretch it comes nearest at 0.40 eV, where ε is −87 + 109i along b and 37 + 102i at 25° from c."]}, "run_times": {"this_property": ["r²SCAN single point with independent-particle optics (12 atoms, 216 k-points, 108-point k-mesh for the optics, 200 bands, k·p interpolation between the k-points): 37 s on 16 vCPUs (AMD EPYC)."]}}